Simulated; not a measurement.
{"formula": "Sc3TiTa3N8", "space_group": "R-3m", "property": "electric field gradients and quadrupole couplings", "method": {"name": "r²SCAN", "program": "dft", "known_error": "In our tests on 74 crystals, 83 quadrupole couplings of various elements lay typically 10% from the measured ones, and within 25% four times in five, though small ones can be far off."}, "notes": ["The gradients are for atoms at rest. Vzz is the tensor's principal value of largest size. A coupling is the size of eQVzz/h, for the isotope's tabulated quadrupole moment Q (Stone, IAEA, INDC(NDS)-0833, 2021). A site's number counts its element's sites in the structure's order.", "Spin–orbit coupling is left out, which can move the gradients at and beside Ta. In our tests it moved some heavy elements' by next to nothing, and Bi's in Bi₂Se₃ by over half."], "caution": "Some of these results are doubtful; see the notes after them.", "values": {"sites": {"Sc": {"Vzz_1e21_V_per_m2": 0.77, "asymmetry": 0.3, "Vzz_axis": "at right angles to c", "isotope": "45Sc", "quadrupole_coupling_size_MHz": 4.09, "highest_NQR_line_MHz": 0.868}, "Ti": {"Vzz_1e21_V_per_m2": -1.08, "asymmetry": 0.0, "isotope": "49Ti", "quadrupole_coupling_size_MHz": 6.44, "highest_NQR_line_MHz": 1.38}, "Ta": {"Vzz_1e21_V_per_m2": 5.72, "asymmetry": 0.4, "isotope": "181Ta", "quadrupole_coupling_size_MHz": 439, "highest_NQR_line_MHz": 92.5}, "N1": {"Vzz_1e21_V_per_m2": -0.2, "asymmetry": 0.0, "isotope": "14N", "quadrupole_coupling_size_MHz": 0.101, "highest_NQR_line_MHz": 0.076}, "N2": {"Vzz_1e21_V_per_m2": -0.27, "asymmetry": 0.76, "isotope": "14N", "quadrupole_coupling_size_MHz": 0.134, "highest_NQR_line_MHz": 0.126}}}, "structure": {"cell": {"a": 6.133, "c": 15.44}, "sites": [["Sc", "9d", 0.5, 0, 0.5], ["Ti", "3a", 0, 0, 0], ["Ta", "9e", 0.5, 0, 0], ["N", "6c", 0, 0, 0.2514], ["N", "18h", 0.162, 0.838, 0.0758]], "relaxed_in": "r²SCAN", "starting_structure": "a calculated one from the Alexandria database"}, "ground_state": {"method": "r²SCAN", "program": "dft", "energy_above_hull_meV_per_atom": 62, "magnetic_order": "none"}, "notes_on_the_results": {"notes": ["At Ti, Ta, N1 and N2, a coarser mesh of k-points may change the gradient by up to a quarter, or by 0.04 × 10²¹ V/m² where it is small."]}, "run_times": {"this_property": ["r²SCAN single point with electric field gradients (15 atoms, 11×11×11 k-mesh): 16 s on 16 vCPUs (Intel Xeon).", "r²SCAN single point with electric field gradients (15 atoms, 8×8×8 k-mesh): 34 s on 4 vCPUs (Intel Xeon).", "Together these used 6.5 vCPU-minutes."]}}